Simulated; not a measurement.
{"formula": "Sc4RhIr3", "space_group": "I4/mmm", "property": "optical response and colour of a metal", "method": {"name": "r²SCAN", "program": "dft", "known_error": "In our tests on 21 metals, its reflectance near 633 nm missed the measured one by 4 percentage points in the median, but by 19 to 28 in copper, TiN and AuAl₂, and in an earlier test by 38 in VN."}, "notes": ["The spectrum is that of independent particles, without local fields or spin–orbit coupling. The free electrons' damping isn't calculated, but taken as 0.1 eV. The transitions between bands are smeared by 0.1 eV, and their lifetimes, which would smooth peaks and dips, are left out.", "A reflectance is a flat surface's at normal incidence, and the colour is that of its mirror reflection in daylight. They and ε are means over polarisations. The film is free-standing and has that mean ε, and the sunlight is AM1.5G. The sphere is far smaller than the wavelength, and a value for a range is a mean over photon energy. The dip is the lowest clear local minimum from 390 to 750 nm, and its place is only rough.", "The lowest plasmon is taken as the first energy at which ε₁ rises through zero with an ε₂ under 2, or under 5 if that zero is sharp. The strongest peak of energy loss can lie far higher. Over 8 eV ε₁ often grazes zero, so the plasmon can be many eV wide, and another zero could have counted. Its energy hasn't been tested against measurement."], "structure": {"cell": {"a": 4.54, "c": 12.854}, "sites": [["Sc", "8g", 0, 0.5, 0.1246], ["Rh", "2a", 0, 0, 0], ["Ir", "2b", 0, 0, 0.5], ["Ir", "4e", 0, 0, 0.2498]], "relaxed_in": "r²SCAN", "starting_structure": "a calculated one from the Alexandria database"}, "values": {"unscreened_plasma_energy_of_free_electrons_eV": 3.46, "least_unscreened_plasma_energy_over_polarisations_eV": 3.41, "polarisation_of_plasmon_and_onset": "none, as they are those of the mean ε", "lowest_plasmon_eV": 11.48, "interband_onset_eV": null, "reflectance_percent": {"450 nm": 30, "550 nm": 53, "633 nm": 65, "650 nm": 66}, "permittivity_at_633_nm": {"ε1": -9.0, "ε2": 11}, "dip_in_reflectance": {"wavelength_nm": 420, "reflectance_percent": 28}, "interband_ε2": {"0.5 eV": 102, "0.75 eV": 87, "1 eV": 55, "1.25 eV": 38, "1.5 eV": 23, "2 eV": 11, "3 eV": 6.3, "5 eV": 20}, "plasmonic_quality_−ε1/ε2_at_633_nm": 0.78, "colour_CIELAB": {"L*": 78, "a*": 3, "b*": 26, "C*": 27}, "sunlight_absorbed_by_an_opaque_piece_percent": 38, "daylight_through_a_10_nm_film_percent": 43, "width_of_hyperbolic_range_eV": 0.0, "absorption_of_a_small_sphere_in_water_um2_per_um3": {"400 to 700 nm": 24, "700 to 1350 nm": 3.9}, "mean_interband_ε2_from_800_to_2500_nm": 59}, "ground_state": {"method": "r²SCAN", "program": "dft", "energy_above_hull_meV_per_atom": 2, "magnetic_order": "none"}, "notes_on_the_results": {"notes": ["The free electrons' plasma energy is 3.46 eV (3.4 across c and 3.6 along c). The mean ε₁ first rises through zero at 2.53 eV, but with an ε₂ of 6.3 that is too damped to count as a plasmon. The lowest zero that is sharp, or has little loss, is the plasmon at 11.48 eV.", "Up to 8 eV, the mean ε₂ of the transitions between bands has a local peak of 22 at 4.7 eV. It is already over 1 at 0.3 eV, the lowest energy that is looked at, so no onset is given. A clear window, in which it stays under 1 just above the plasmon, is looked for only where the plasmon lies under 5 eV.", "Between 0.5 and 5 eV, a small sphere of it in water absorbs with its most prominent peak at 2.44 eV, where its cross-section for each volume is 36 μm² per μm³ and ε is −1.7 + 6.8i for the polarisation that absorbs most. The sphere's plasmon needs ε₁ near −3.5 and a small ε₂.", "From 0.55 eV to 0.60 eV, ε₁ is negative for one polarisation and positive for another. But to count as hyperbolic it has to be larger in size than ε₂ in both, and no such range is 0.05 eV wide. Within that stretch it comes nearest at 0.57 eV, where ε is −17 + 102i across c and 0.67 + 109i along c."]}, "run_times": {"this_property": ["r²SCAN single point with independent-particle optics (8 atoms, 512 k-points, 138 bands, k·p interpolation between the k-points): 1.8 min on 4 vCPUs (AMD EPYC)."]}}